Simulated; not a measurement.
{"formula": "BaPdAu11", "space_group": "C2/m", "property": "plasma frequency and Fermi velocity", "method": {"name": "r²SCAN", "program": "The DFT code and BoltzTraP2 26.3.1", "known_error": "In our tests on 28 metals, its plasma frequencies missed the measured ones by 13% in the median and were mostly too high, most of all in the magnets Fe and FeSn, at 1.7 and 2.6 times the measured."}, "notes": ["BoltzTraP2 interpolated the bands from 5392 irreducible k-points. The sums over the Fermi surface are at 300 K, without spin–orbit coupling. The plasma frequency is Drude's, unscreened. All electrons are taken to have one mean free path λ, which isn't calculated. Correlations that make electrons heavier are left out."], "structure": {"cell": {"a": 5.706, "b": 13.435, "c": 7.137, "beta": 112}, "sites": [["Ba", "2a", 0, 0, 0], ["Pd", "2c", 0, 0, 0.5], ["Au", "2d", 0, 0.5, 0.5], ["Au", "4e", 0.25, 0.25, 0], ["Au", "8j", 0.1093, 0.3904, 0.2211], ["Au", "8j", 0.1515, 0.174, 0.3557]], "relaxed_in": "r²SCAN", "starting_structure": "a calculated one from the Alexandria database"}, "values": {"plasma_frequency_eV": 4.71, "rms_fermi_velocity_1e5_m_per_s": 7.86, "resistivity_times_mean_free_path_1e-16_ohm_m2": 18.4, "lowest_plasma_frequency_eV": 3.74, "highest_plasma_frequency_eV": 5.19, "resistivity_times_mean_free_path_along_best_axis_1e-16_ohm_m2": 15.9, "resistivity_times_mean_free_path_along_worst_axis_1e-16_ohm_m2": 26.4}, "ground_state": {"method": "r²SCAN", "program": "dft", "energy_above_hull_meV_per_atom": 11, "magnetic_order": "none"}, "notes_on_the_results": {"notes": ["The plasma frequency is 5.19 eV at 8° from the normal to the ab plane, 5.06 along b and 3.74 at 8° from a, with a root mean square of 4.71. On their own k-mesh, these sums have 0.27 states per eV and atom at the Fermi level.", "The resistivity times λ is 15.9 × 10⁻¹⁶ Ω m² at 8° from the normal to the ab plane, 16.1 along b and 26.4 at 8° from a, with a harmonic mean of 18.4."]}, "run_times": {"this_property": ["r²SCAN single point with band energies, 17 runs (13 atoms, 240 k-points): from 19 s (bands at 114 k-points) to 60 s (bands at 320 k-points) on 16 vCPUs, summing to 12 min.", "BoltzTraP2, band interpolation and Boltzmann transport, 4 runs (13 atoms, 5 bands): from 7 s (114 irreducible k-points) to 21 s (1,845 irreducible k-points) on 4 vCPUs (Intel Xeon), summing to 43 s.", "BoltzTraP2, band interpolation and Boltzmann transport (13 atoms, 5 bands, 5,392 irreducible k-points): 1.8 min on 32 vCPUs (AMD EPYC).", "Together these used 4.1 vCPU-hours."]}}